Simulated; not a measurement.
{"formula": "LaAlO3", "space_group": "P-1", "property": "spin–orbit splittings at the band edges", "method": {"name": "r²SCAN with spin–orbit coupling", "program": "dft", "known_error": "In our tests on 11 semiconductors with no atom heavier than tellurium, r²SCAN's split-off energies were typically 5% under the measured ones (in Carrier and Wei, arXiv:cond-mat/0403409), while its gaps are usually too narrow, and its spin splittings have had only one test against measurement (Sakano et al., arXiv:1205.3005)."}, "notes": ["The bands, and so the gap, were made self-consistent with spin–orbit coupling, with no atom moved.", "The crystal has an inversion, which with time reversal keeps every level twofold, so no band's spins are split.", "Coordinates of k are in the reciprocal axes of the conventional cell.", "The remaining notes are on the crystal's structure and ground state.", "The gap in r²SCAN is typically 20 to 30% too narrow, by our tests."], "values": {"r²SCAN_gap_without_the_coupling_eV": 4.92, "r²SCAN_gap_with_the_coupling_eV": 4.92, "valence_top_at": "zone-boundary point k = (0, 0.5, 0)", "conduction_bottom_at": "Γ", "valence_spin_splitting_meV": 0, "valence_spin_splitting_coefficient_α_eV_Å": 0, "conduction_spin_splitting_meV": 0, "conduction_spin_splitting_coefficient_α_eV_Å": 0}, "measured": ["Measured on LaAlO3 (R-3c): band gap 5.6 eV (single crystal, optical measurement).", "Measured on LaAlO3 (amorphous): band gap 5.6 eV."], "structure": {"cell": {"a": 7.293, "b": 7.854, "c": 8.28, "alpha": 76.13, "beta": 82.82, "gamma": 88.98}, "sites": [["La", "2i", 0.0304, 0.2545, 0.4849], ["La", "2i", 0.2498, 0.4092, 0.824], ["La", "2i", 0.2846, 0.9169, 0.7942], ["Al", "2i", 0.2242, 0.0962, 0.1879], ["Al", "2i", 0.2415, 0.5438, 0.1844], ["Al", "2i", 0.4428, 0.758, 0.4053], ["O", "2i", 0.0098, 0.03, 0.3127], ["O", "2i", 0.031, 0.5684, 0.309], ["O", "2i", 0.2319, 0.1047, 0.9759], ["O", "2i", 0.2325, 0.6382, 0.9726], ["O", "2i", 0.2462, 0.3162, 0.2002], ["O", "2i", 0.2897, 0.7077, 0.5924], ["O", "2i", 0.314, 0.2312, 0.6043], ["O", "2i", 0.3967, 0.9736, 0.2913], ["O", "2i", 0.424, 0.6164, 0.2696]], "relaxed_in": "r²SCAN", "starting_structure": "a calculated one from the Materials Project"}, "ground_state": {"method": "r²SCAN", "program": "dft", "energy_above_hull_meV_per_atom": 99, "magnetic_order": "none"}, "notes_on_the_results": {"notes": ["Without the coupling, neither edge is a threefold level that lies clear of the other bands, so no split-off energy is given.", "The remaining notes are on the crystal's structure and ground state.", "The crystal lies 99 meV per atom above another structure of this formula, a measured one (COD 1521190) in space group R-3c."]}, "run_times": {"this_property": ["r²SCAN+SOC single point with band energies (30 atoms, 24 k-points, with a search for the band edges over many further k-points): 32 s on 16 vCPUs (AMD EPYC)."]}}